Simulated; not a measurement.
{"formula": "BaSrBiInO6", "space_group": "P4_2/nnm", "property": "elastic stiffness", "method": {"name": "r²SCAN, from the stresses under small strains with the atoms relaxed, at 0 K", "program": "dft", "known_error": "In our tests of r²SCAN on semiconductors and insulators without moments, the bulk modulus was typically 6% from the measured one (167 crystals), and the shear modulus 4%, mostly too high (57)."}, "notes": ["The values leave out spin–orbit coupling.", "The remaining notes are on the crystal's structure and ground state.", "The gap of an oxide of Zn, Cd, In or tetravalent Sn in r²SCAN is often half the real one."], "caution": "Some of these results are doubtful; see the notes after them.", "structure": {"origin_choice": 2, "cell": {"a": 8.419, "c": 8.307}, "sites": [["Ba", "4c", 0.25, 0.25, 0.25], ["Sr", "2a", 0.25, 0.75, 0.25], ["Sr", "2b", 0.75, 0.25, 0.25], ["Bi", "4e", 0, 0, 0.5], ["In", "4f", 0, 0, 0], ["O", "8m", 0.0377, 0.9623, 0.253], ["O", "16n", 0.0028, 0.7466, 0.9616]], "relaxed_in": "r²SCAN", "starting_structure": "a calculated one from the Materials Project"}, "values": {"bulk_modulus_GPa": null, "shear_modulus_GPa": null, "young_modulus_GPa": null, "poisson_ratio": null, "elastically_stable": null, "elastic_constants_GPa": null, "density_g_per_cm3": 7.27}, "ground_state": {"method": "r²SCAN", "program": "dft", "energy_above_hull_meV_per_atom": 13, "magnetic_order": "none"}, "notes_on_the_results": {"notes": ["A strain of about 1% moves atoms by up to 0.19 Å, too far for the stresses to be taken as linear in it, so there are no reliable elastic constants. The crystal is very soft along that motion, or unstable. Atoms of the site Sr1, counting that element's sites in the structure's order, move furthest, one of them roughly along c, under the strain ε₃ = +1%, ε₆ = +1.5% (x along a and y in the plane of a and b).", "A linear fit to the stresses all the same gives, in GPa, C₁₁ = 208, C₁₂ = 117, C₁₃ = 78.9, C₃₃ = 221, C₄₄ = 65.7, C₆₆ = 76.5 (atoms relaxed under strains of about 1%, x along a and y in the plane of a and b). Hill's mean of those gives a bulk modulus of 132 GPa and a shear modulus of 64.7 GPa. These numbers may be far off, and don't count as results.", "The remaining notes are on the crystal's structure and ground state.", "The crystal's relaxation began in space group Pnnn with 40 atoms in the primitive cell, and ended within 0.03 Å of the higher symmetry of space group P4_2/nnm.", "Learned potentials relaxed some other structures of this formula and put them higher, and DFT didn't calculate them, so one may still be lower."]}, "run_times": {"this_property": ["r²SCAN relaxation in a fixed cell for the elastic constants, 6 runs (40 atoms, 96 k-points): from 67 s to 2.4 min (both of those: 6 steps) on 16 vCPUs, summing to 9.1 min."]}}